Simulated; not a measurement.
{"formula": "RuOsSb4", "space_group": "P2/m", "property": "spin–orbit splittings at the band edges", "method": {"name": "r²SCAN with spin–orbit coupling", "program": "dft", "known_error": "In our tests on 11 semiconductors with no atom heavier than tellurium, r²SCAN's split-off energies were typically 5% under the measured ones (in Carrier and Wei, arXiv:cond-mat/0403409), while its gaps are usually too narrow, and its spin splittings have had only one test against measurement (Sakano et al., arXiv:1205.3005)."}, "notes": ["The bands, and so the gap, were made self-consistent with spin–orbit coupling, with no atom moved.", "The crystal has an inversion, which with time reversal keeps every level twofold, so no band's spins are split.", "Coordinates of k are in the reciprocal axes of the conventional cell."], "caution": "The crystal's structure or ground state is in some doubt; see the notes after the results.", "structure": {"cell": {"a": 5.972, "b": 3.229, "c": 6.719, "beta": 90.07}, "sites": [["Ru", "1a", 0, 0, 0], ["Os", "1h", 0.5, 0.5, 0.5], ["Sb", "2m", 0.1819, 0, 0.6416], ["Sb", "2n", 0.3174, 0.5, 0.1408]], "relaxed_in": "r²SCAN", "starting_structure": "a calculated one from the Open Quantum Materials Database"}, "values": {"r²SCAN_gap_without_the_coupling_eV": 0.27, "r²SCAN_gap_with_the_coupling_eV": 0.31, "valence_top_at": "zone-boundary point k = (0.5, 0.5, −0.5)", "conduction_bottom_at": "near k = (0.01, 0.27, 0.01)", "valence_spin_splitting_meV": 0, "valence_spin_splitting_coefficient_α_eV_Å": 0, "conduction_spin_splitting_meV": 0, "conduction_spin_splitting_coefficient_α_eV_Å": 0}, "ground_state": {"method": "r²SCAN", "program": "dft", "energy_above_hull_meV_per_atom": 0, "magnetic_order": "none"}, "notes_on_the_results": {"notes": ["Without the coupling, neither edge is a threefold level that lies clear of the other bands, so no split-off energy is given.", "The remaining notes are on the crystal's structure and ground state.", "In r²SCAN, a gap as narrow as this crystal's is often half the real one, or less."]}, "run_times": {"this_property": ["r²SCAN+SOC single point with band energies (6 atoms, 108 k-points, with a search for the band edges over many further k-points): 7 s on 16 vCPUs (AMD EPYC)."]}}